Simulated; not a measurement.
{"formula": "HfZr2Ni3PdAs4", "space_group": "Pm", "property": "electric field gradients and quadrupole couplings", "method": {"name": "r²SCAN", "program": "our DFT code", "known_error": "In our tests on 74 crystals, 83 quadrupole couplings of various elements lay typically 10% from the measured ones, and within 25% four times in five, though small ones can be far off."}, "notes": ["The gradients are for atoms at rest. Vzz is the tensor's principal value of largest size. A coupling is the size of eQVzz/h, for the isotope's tabulated quadrupole moment Q (Stone, IAEA, INDC(NDS)-0833, 2021). A site's number counts its element's sites in the structure's order.", "Spin–orbit coupling is left out, which can move the gradients at and beside Hf. In our tests it moved some heavy elements' by next to nothing, and Bi's in Bi₂Se₃ by over half."], "caution": "Some of these results are doubtful; see the notes after them.", "values": {"sites": {"Hf": {"Vzz_1e21_V_per_m2": -16.1, "asymmetry": 0.82, "isotope": "177Hf", "quadrupole_coupling_size_MHz": 1312, "highest_NQR_line_MHz": 261}, "Zr1": {"Vzz_1e21_V_per_m2": -3.56, "asymmetry": 0.08, "isotope": "91Zr", "quadrupole_coupling_size_MHz": 15.1, "highest_NQR_line_MHz": 4.53}, "Zr2": {"Vzz_1e21_V_per_m2": -2.39, "asymmetry": 0.55, "isotope": "91Zr", "quadrupole_coupling_size_MHz": 10.2, "highest_NQR_line_MHz": 2.9}, "Ni1": {"Vzz_1e21_V_per_m2": 1.98, "asymmetry": 0.55, "isotope": "61Ni", "quadrupole_coupling_size_MHz": 7.75, "highest_NQR_line_MHz": 4.07}, "Ni2": {"Vzz_1e21_V_per_m2": -2.18, "asymmetry": 0.16, "isotope": "61Ni", "quadrupole_coupling_size_MHz": 8.55, "highest_NQR_line_MHz": 4.29}, "Ni3": {"Vzz_1e21_V_per_m2": -1.5, "asymmetry": 0.77, "isotope": "61Ni", "quadrupole_coupling_size_MHz": 5.87, "highest_NQR_line_MHz": 3.21}, "Pd": {"Vzz_1e21_V_per_m2": null}, "As1": {"Vzz_1e21_V_per_m2": 12.3, "asymmetry": 0.09, "Vzz_axis": "towards a neighbouring Ni", "isotope": "75As", "quadrupole_coupling_size_MHz": 92.7, "highest_NQR_line_MHz": 46.4}, "As2": {"Vzz_1e21_V_per_m2": 5.31, "asymmetry": 0.2, "Vzz_axis": "towards a neighbouring Pd", "isotope": "75As", "quadrupole_coupling_size_MHz": 39.9, "highest_NQR_line_MHz": 20.1}, "As3": {"Vzz_1e21_V_per_m2": 1.56, "asymmetry": 0.9, "Vzz_axis": "towards a neighbouring Ni", "isotope": "75As", "quadrupole_coupling_size_MHz": 11.7, "highest_NQR_line_MHz": 6.6}, "As4": {"Vzz_1e21_V_per_m2": -14.9, "asymmetry": 0.82, "Vzz_axis": "at 49° to its shortest bond (to Ni)", "isotope": "75As", "quadrupole_coupling_size_MHz": 112, "highest_NQR_line_MHz": 62.3}}}, "structure": {"cell": {"a": 6.476, "b": 3.83, "c": 7.325, "beta": 90.62}, "sites": [["Hf", "1a", 0, 0, 0], ["Zr", "1b", 0.0536, 0.5, 0.3726], ["Zr", "1b", 0.5459, 0.5, 0.5132], ["Ni", "1a", 0.3693, 0, 0.2493], ["Ni", "1b", 0.1457, 0.5, 0.7545], ["Ni", "1b", 0.6595, 0.5, 0.1366], ["Pd", "1a", 0.8805, 0, 0.6296], ["As", "1a", 0.2729, 0, 0.5865], ["As", "1a", 0.7492, 0, 0.2998], ["As", "1b", 0.2935, 0.5, 0.0603], ["As", "1b", 0.7483, 0.5, 0.8306]], "relaxed_in": "r²SCAN", "starting_structure": "a calculated one from the Open Quantum Materials Database"}, "ground_state": {"method": "r²SCAN", "program": "our DFT code", "energy_above_hull_meV_per_atom": 47, "magnetic_order": "none"}, "notes_on_the_results": {"notes": ["In 10²¹ V/m², Vzz comes out as +3.46 (asymmetry 0.16) at Pd. That isn't given as a value, since it's what is left of large parts that cancel, on which our codes have disagreed.", "By Löwdin's projections, As1's p orbital along the axis of Vzz holds 1.22 electrons, and the two across it 1.32 each on average; As2's p orbital along the axis of Vzz holds 1.30 electrons, and the two across it 1.32 each on average; As4's p orbital along the axis of Vzz holds 1.36 electrons, and the two across it 1.23 each on average. These counts move charge from anions to cations, so they compare only between sites with like neighbours, and to about 0.03 electron. In our tests an imbalance of under 0.2 electron followed the gradient poorly.", "The gradient at Ni1, Ni2 and Ni3 is less sure than the known error says. In our repeats of gradients over 0.3 × 10²¹ V/m² that passed our other checks, our DFT code's and VASP's sizes differed by over a quarter at 17 of 48 sites of Ni and 12 of 44 of Ir, against 4% of all others.", "At Hf, Zr1, Zr2, Ni1, Ni2 and Ni3, a coarser mesh of k-points may change the gradient by up to a quarter, or by 0.04 × 10²¹ V/m² where it is small.", "Where the asymmetry is near 1, Vzz's sign and axis say little."]}, "run_times": {"this_property": ["Our DFT code, r²SCAN single point with electric field gradients, 2 runs (11 atoms): 45 s (480 k-points) and 1.7 min (1,008 k-points) on 16 vCPUs (Intel Xeon).", "Our DFT code, r²SCAN single point (11 atoms, 480 k-points): 55 s on 16 vCPUs (Intel Xeon).", "Together these used 54 vCPU-minutes."]}}